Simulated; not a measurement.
{"formula": "Sr4CuRu3O12", "space_group": "Im-3m", "property": "relaxed structure and formation energy", "method": {"name": "r²SCAN", "program": "dft", "known_error": "On oxides and halides in our tests, it missed measured formation enthalpies by 0.07 eV per atom and volumes by 1% on average. Its competing phases and elements may have used any of our builds. Put on one zero, their energies agreed within 0.13 meV per atom in nine of ten, but about one magnetic run in fifty ended in another state."}, "notes": ["A learned potential took the relaxation's first steps, and DFT finished it. No distortion of lower symmetry was looked for, except any that an order of spins or orbitals brings, so the crystal may be unstable against one.", "The hull is built from a list of measured and predicted phases of these elements, in the same method. Most of those were relaxed by a learned potential and then loosely by DFT, which in a few left the potential's cell as it was.", "In our tests the cohesive energies of 22 transition metals missed by 0.4 eV per atom on average, and a compound carries its elements' errors in proportion.", "The states at the Fermi level are averaged over about 0.1 eV.", "A label such as O1 counts that element's sites, in the structure's order.", "The formation energy is relative to fcc Sr (ferromagnetic in r²SCAN, unlike the real metal; the moments lower that metal by about 8 meV per Sr atom), fcc Cu, hcp Ru and O₂ molecules.", "Our list of phases has no other structure of this formula, so none was compared.", "r²SCAN binds monovalent Cu in oxides too weakly against divalent Cu and the metal, by about 0.1 eV for each Cu atom in our test against measurement. So it makes Cu₂O unstable against CuO and Cu, though the real one is stable.", "Without a U, r²SCAN can turn an insulating oxide or halide with moments into a metal.", "The calculation leaves out spin–orbit coupling, which is strong on Ru, and can change or remove the moments, and with them the order and any gap.", "r²SCAN can give a metal moments that are too large, or that the real one lacks, and can choose the wrong order."], "structure": {"cell": {"a": 7.862}, "sites": [["Sr", "8c", 0.25, 0.25, 0.25], ["Cu", "2a", 0, 0, 0], ["Ru", "6b", 0, 0.5, 0.5], ["O", "12d", 0.25, 0, 0.5], ["O", "12e", 0.2567, 0, 0]], "relaxed_in": "r²SCAN", "before_relaxation": {"source": "a calculated one from the Alexandria database", "space_group": "Im-3m", "cell": {"a": 7.941}, "sites": [["Sr", "8c", 0.25, 0.25, 0.25], ["Cu", "2a", 0, 0, 0], ["Ru", "6b", 0, 0.5, 0.5], ["O", "12d", 0.25, 0, 0.5], ["O", "12e", 0.2549, 0, 0]]}}, "values": {"formation_energy_eV_per_atom": -1.972, "energy_above_hull_meV_per_atom": 32, "cohesive_energy_eV_per_atom": 5.17, "band_gap_eV": 0.0, "states_at_fermi_level_per_eV_per_atom": 0.38, "unenhanced_sommerfeld_coefficient_mJ_per_K2_per_mol_of_atoms": 0.9, "density_g_per_cm3": 6.21, "volume_Å3_per_atom": 12.15, "magnetic_order": "antiferromagnetic", "kind_of_order_is_decided_in_this_method": true, "net_moment_μB_per_formula_unit": 0.0, "dimensions_of_bonding": 3, "is_polar": false, "nearest_neighbours_Å": {"Ru–O": 1.91, "Cu–O": 2.02, "Sr–O": 2.78}, "neighbours": {"Sr": "12 O at 2.78 Å [SrO₁₂ cuboctahedron]", "Cu": "6 O at 2.02 Å [CuO₆ octahedron]", "Ru": "6 O (2 at 1.91 and 4 at 1.97 Å) [RuO₆ octahedron]", "O1": "2 Ru at 1.97 Å (180° apart) and 4 Sr at 2.78 Å", "O2": "1 Ru at 1.91 Å, 1 Cu at 2.02 Å (Ru–O–Cu 180°) and 4 Sr at 2.78 Å"}, "shortest_distances_of_other_pairs_Å": {"Sr–Cu": 3.4, "Sr–Ru": 3.4, "Sr–Sr": 3.93, "Cu–Ru": 3.93, "Ru–Ru": 3.93}, "lowest_mixture_of_other_formulas": [{"formula": "Sr5Ru4O15", "space_group": "P-3c1", "share_of_atoms": 0.4, "formation_energy_eV_per_atom": -2.084, "structure_is_by_analogy": true}, {"formula": "SrRuO3", "space_group": "Pnma", "share_of_atoms": 0.25, "formation_energy_eV_per_atom": -2.052, "structure_is_from": "the Materials Project"}, {"formula": "Sr4Ru2O9", "space_group": "P321", "share_of_atoms": 0.25, "formation_energy_eV_per_atom": -2.319, "structure_is_from": "the Materials Project"}, {"formula": "CuO", "space_group": "C2/c", "share_of_atoms": 0.1, "formation_energy_eV_per_atom": -0.771, "structure_is_from": "the Materials Project"}], "energy_above_that_mixture_meV_per_atom": 32}, "notes_on_the_results": {"notes": ["Through its 12 O, Sr shares faces with 6 Sr, 2 Cu and 6 Ru, and corners with 12 Sr. Through its 6 O, Cu shares faces with 8 Sr, and corners with 6 Ru. Through its 6 O, Ru shares faces with 8 Sr, and corners with 2 Cu and 4 Ru (Ru–O–Ru 180°)."]}, "run_times": {"relaxation_and_ground_state": ["The learned potential PET-MAD, first guess at the structure, which DFT may not use (20 atoms): 13 s on 4 vCPUs (AMD EPYC).", "r²SCAN single point, 13 runs (20 atoms): from 14 s (5×5×5 k-mesh, light settings) to 66 s (5×5×5 k-mesh, spin-polarised, light settings) on 4 vCPUs (Intel Xeon), summing to 9.6 min.", "r²SCAN single point, 16 runs (spin-polarised): from 6 s (40 atoms, 54 k-points, light settings) to 44 s (40 atoms, 256 k-points) on 16 vCPUs, summing to 4.1 min.", "r²SCAN relaxation, 7 runs (spin-polarised): from 13 s (20 atoms, 6×6×6 k-mesh, 5 steps) to 95 s (40 atoms, 5×5×5 k-mesh, 13 steps) on 16 vCPUs, summing to 4.6 min.", "r²SCAN single point with band energies (40 atoms, 256 k-points, bands at 36 k-points, spin-polarised): 48 s on 16 vCPUs (Intel Xeon).", "Together these used 3.2 vCPU-hours."]}}